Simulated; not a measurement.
{"formula": "CdZnS2", "space_group": "Cm", "property": "dielectric response", "method": {"name": "r²SCAN perturbation theory, at 0 K", "program": "dft", "known_error": "In our tests against measurements, in r²SCAN, electronic permittivities of main-group and closed-shell compounds were typically 4% too high (65 crystals), and static ones under 20 were 4% off (85, mostly measured at room temperature)."}, "notes": ["The indices and the reflectance, at normal incidence, hold well below the gap and above the vibrations, and the polarisability is by Clausius and Mossotti's relation. A single permittivity is a mean over directions, and the single index and the reflectance follow from the mean electronic permittivity. The principal indices are listed lowest first, and the birefringence is their spread.", "Tensors have x along a and y in the plane of a and b, and a Born tensor is that of the atom at its site's listed position, with a row for each direction of the field. An element's sites are numbered in the structure's order.", "The listed frequencies are harmonic, at Γ and transverse, with each degenerate set given once. Stability away from Γ wasn't calculated.", "The static permittivity is for a cell that keeps its shape, so it leaves out any part from a piezoelectric strain.", "The remaining notes are on the crystal's structure and ground state.", "The gap in r²SCAN is typically 20 to 30% too narrow, by our tests."], "caution": "Some of these results are doubtful; see the notes after them.", "structure": {"cell": {"a": 13.169, "b": 3.954, "c": 6.942, "beta": 99.64}, "sites": [["Cd", "2a", 0, 0, 0], ["Cd", "2a", 0.2431, 0, 0.7322], ["Zn", "2a", 0.4918, 0, 0.4828], ["Zn", "2a", 0.7483, 0, 0.245], ["S", "2a", 0.1955, 0, 0.0718], ["S", "2a", 0.4381, 0, 0.7856], ["S", "2a", 0.6717, 0, 0.5258], ["S", "2a", 0.9286, 0, 0.3181]], "relaxed_in": "r²SCAN", "starting_structure": "a calculated one from the Alexandria database"}, "values": {"static_permittivity": 8.98, "electronic_permittivity": 5.5, "ionic_permittivity": 3.48, "refractive_index": 2.35, "principal_refractive_indices": [2.337, 2.341, 2.359], "birefringence": 0.022, "reflectance_below_the_gap": 0.162, "electronic_polarisability_Å3_per_formula_unit": 12.8, "static_permittivity_tensor": [[8.93, 0, -0.05], [0, 9.1, 0], [-0.05, 0, 8.92]], "electronic_permittivity_tensor": [[5.48, 0, -0.01], [0, 5.46, 0], [-0.01, 0, 5.57]], "born_charges_e": [{"site": "Cd1", "mean": 2.15, "tensor": [[2.14, 0, 0.05], [0, 2.08, 0], [-0.01, 0, 2.24]]}, {"site": "Cd2", "mean": 2.16, "tensor": [[2.15, 0, -0.01], [0, 2.07, 0], [0.08, 0, 2.25]]}, {"site": "Zn1", "mean": 2.05, "tensor": [[2.06, 0, -0.07], [0, 2.1, 0], [-0.01, 0, 2.0]]}, {"site": "Zn2", "mean": 2.05, "tensor": [[2.06, 0, 0.02], [0, 2.13, 0], [-0.09, 0, 1.95]]}, {"site": "S1", "mean": -2.1, "tensor": [[-2.0, 0, -0.01], [0, -2.2, 0], [-0.06, 0, -2.11]]}, {"site": "S2", "mean": -2.11, "tensor": [[-2.07, 0, 0.01], [0, -2.0, 0], [0.05, 0, -2.26]]}, {"site": "S3", "mean": -2.1, "tensor": [[-2.21, 0, 0.04], [0, -2.0, 0], [0.07, 0, -2.09]]}, {"site": "S4", "mean": -2.1, "tensor": [[-2.13, 0, -0.03], [0, -2.18, 0], [-0.04, 0, -1.99]]}], "infrared_active_frequencies_cm-1": [45, 53, 67, 77, 83, 89, 152, 162, 177, 241, 247, 253, 257, 265, 273, 276, 283, 293, 314, 318, 322], "permittivity_that_each_adds": [0.0, 0.0, 0.03, 0.0, 0.0, 0.03, 0.03, 0.01, 0.01, 1.13, 1.0, 1.05, 0.0, 0.06, 0.05, 0.0, 0.0, 0.04, 0.01, 0.02, 0.01], "other_optical_frequencies_cm-1": [], "highest_polar_longitudinal_frequency_cm-1": 331}, "ground_state": {"method": "r²SCAN", "program": "dft", "energy_above_hull_meV_per_atom": 14, "magnetic_order": "none"}, "notes_on_the_results": {"notes": ["The k-mesh may be coarse for the vibrations. It wasn't refined further, since a small error in their forces would change the static permittivity by under 4%.", "Of the 3.48 that the ions add to the mean permittivity, 1.13 comes from the vibration at 241 cm⁻¹ (kinetic energy 74% S, 14% Zn and 12% Cd), 1.05 from that at 253 cm⁻¹ (71% S and 21% Zn) and 1.00 from that at 247 cm⁻¹ (74% S, 14% Zn and 12% Cd). The polar vibrations' mean frequency, weighted by what each adds and taken over inverse squares, is 248 cm⁻¹. That leaves out those under 162 cm⁻¹, which together add only 0.10.", "The lowest optical vibration's kinetic energy is 81% Cd and 16% S, and the highest one's 95% S.", "The remaining notes are on the crystal's structure and ground state.", "Another structure of this formula, one built by analogy in space group I-42d, lies 6 meV per atom below the crystal."]}, "run_times": {"this_property": ["r²SCAN DFPT Γ-point phonons, permittivity and Born charges with their ground state (8 atoms, 80 k-points, further k-points of its own for the field's response): 95 s on 16 vCPUs (Intel Xeon)."]}}